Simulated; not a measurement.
{"formula": "LaIr12B6", "space_group": "R-3m", "property": "electric field gradients and quadrupole couplings", "method": {"name": "r²SCAN", "program": "dft", "known_error": "These runs use's own PAW data, which differ from the ground state's."}, "notes": ["The gradients are for atoms at rest. Vzz is the tensor's principal value of largest size. A coupling is the size of eQVzz/h, for the isotope's tabulated quadrupole moment Q (Stone, IAEA, INDC(NDS)-0833, 2021). A site's number counts its element's sites in the structure's order.", "Spin–orbit coupling is left out, which can move the gradients at and beside Ir. In our tests it moved some heavy elements' by next to nothing, and Bi's in Bi₂Se₃ by over half."], "caution": "Some of these results are doubtful; see the notes after them.", "structure": {"cell": {"a": 10.263, "c": 8.133}, "sites": [["La", "3a", 0, 0, 0], ["Ir", "18g", 0.3643, 0, 0.5], ["Ir", "18h", 0.0873, 0.9127, 0.3599], ["B", "18h", 0.1445, 0.8555, 0.6279]], "relaxed_in": "r²SCAN", "starting_structure": "a calculated one from the Alexandria database"}, "values": {"sites": {"La": {"Vzz_1e21_V_per_m2": -10.6, "asymmetry": 0.0, "isotope": "139La", "quadrupole_coupling_size_MHz": 53.0, "highest_NQR_line_MHz": 11.4}, "Ir1": {"Vzz_1e21_V_per_m2": -13.5, "asymmetry": 0.81, "Vzz_axis": "at 40° to its shortest bond (to B)", "isotope": "191Ir", "quadrupole_coupling_size_MHz": 266, "highest_NQR_line_MHz": 147}, "Ir2": {"Vzz_1e21_V_per_m2": 11.2, "asymmetry": 0.16, "Vzz_axis": "at 87° to its shortest bond (to B)", "isotope": "191Ir", "quadrupole_coupling_size_MHz": 221, "highest_NQR_line_MHz": 111}, "B": {"Vzz_1e21_V_per_m2": -0.48, "asymmetry": 0.89, "isotope": "11B", "quadrupole_coupling_size_MHz": 0.476, "highest_NQR_line_MHz": 0.267}}}, "ground_state": {"method": "r²SCAN", "program": "dft", "energy_above_hull_meV_per_atom": 55, "magnetic_order": "none"}, "notes_on_the_results": {"notes": ["By Löwdin's projections in the DFT code, Ir1's d orbitals hold 7.82 electrons, and dxy + dx²−y² − (dxz + dyz)/2 − dz² is +0.05, with z along the axis of Vzz; Ir2's d orbitals hold 7.84 electrons, and dxy + dx²−y² − (dxz + dyz)/2 − dz² is −0.05, with z along the axis of Vzz. These counts move charge from anions to cations, so they compare only between sites with like neighbours, and to about 0.03 electron. A positive imbalance makes Vzz more positive, but uneven p orbitals, which aren't counted, often outweigh it.", "The gradient at Ir1 and Ir2 is less sure than the known error says.", "At La and B, a coarser mesh of k-points may change the gradient by up to a quarter, or by 0.04 × 10²¹ V/m² where it is small.", "Where the asymmetry is near 1, Vzz's sign and axis say little."]}, "run_times": {"this_property": ["r²SCAN single point with electric field gradients (19 atoms, 800 k-points): 1.7 min on 4 vCPUs (Intel Xeon).", "r²SCAN single point with electric field gradients on a coarser k-mesh as a check (19 atoms, 350 k-points): 79 s on 4 vCPUs (Intel Xeon).", "r²SCAN single point (19 atoms, 350 k-points): 23 s on 16 vCPUs (Intel Xeon).", "Together these used 18 vCPU-minutes."]}}